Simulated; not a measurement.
{"formula": "FeSi", "space_group": "P2_13", "property": "the optical frequencies, with the atoms that move in each", "method": {"name": "lattice dynamics at Γ, starting from the crystal as relaxed in rVV10", "program": "VASP 6.6.1", "run_in": "rVV10", "as_run": ["VASP calculated the vibrations at Γ from displacements in rVV10, for the relaxed crystal."], "in_general": "The harmonic frequencies at the zone centre of the primitive cell are calculated in the ground state's own method and magnetic order, for a metal or an insulator. They leave out the longitudinal shift, anharmonicity and the rest of the zone, so they can't show that a crystal is stable. Against 15 or more crystals' measurements, r²SCAN's and HSE06's highest frequency was typically 2 or 3% off, more if soft. Our DFT code gives the force constants, or VASP the forces on displaced atoms, from which our own scripts take them. The scripts impose the crystal's symmetry and the acoustic sum rule, and find the modes."}, "notes": ["VASP calculated the vibrations at Γ from displacements in rVV10, for the relaxed crystal."], "structure": {"cell": {"a": 4.466}, "sites": [["Fe", "4a", 0.1136, 0.1136, 0.1136], ["Si", "4a", 0.4092, 0.4092, 0.4092]], "relaxed_in": "rVV10", "starting_structure": "a calculated one from the Materials Project"}, "values": {"lowest_optical_vibration_at_Γ_in_cm⁻¹": 207, "highest_vibration_at_Γ_without_the_longitudinal_shift_in_cm⁻¹": 464}, "notes_on_the_results": {"notes": ["Optical vibrations at Γ in cm⁻¹, each with the element that has the largest share of its kinetic energy: 207 (×2, 56% Fe), 232 (×3, 65% Fe), 240 (98% Fe), 295 (×3, 60% Fe), 341 (×2, 56% Si), 341 (×3, 50% Fe), 359 (×3, 60% Si), 401 (98% Si), 464 (×3, 81% Si). In a polar crystal these are the transverse frequencies.", "Each element's frequency in cm⁻¹, if one of its atoms moved in every primitive cell, all in step, with the other atoms held, as a root mean square over sites and directions: Fe 277 and Si 344. The root mean square of all the frequencies at Γ, with the three acoustic ones as zero, is 312 cm⁻¹."]}, "run_times": {"this_calculation": ["VASP, rVV10 forces in one displaced cell for Γ phonons, 4 runs (8 atoms, 432 k-points): 2.9 to 4.2 min each on 16 vCPUs, summing to 14 min."]}}